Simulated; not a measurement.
{"material": "amorphous Ge₂₉Si₁₃Te₄₂Se₁₆", "nominal_atomic_percent": {"Ge": 29.0, "Se": 16.0, "Si": 13.0, "Te": 42.0}, "how_its_cells_were_made": "A learned potential (a NEP) cooled 6 melts of about 100 atoms (starting temperature 1200 K) at 0.7 K/ps, under 0.3 GPa, and another, PET-MAD, annealed them. VASP, in r²SCAN+rVV10 without spin, then relaxed each glass's atoms and volume at 0 K. The melts were cooled under a load, which was chosen to bring six trial glasses near their measured densities. So fast a quench leaves more disorder than a real glass has, and the composition may really crystallise or unmix.", "cells": 6, "density": {"method": "The volume that VASP's r²SCAN+rVV10 gave after the learned potential's quench.", "known_error": "It was about 4% under the measured density in 32 chalcogenide glasses and films.", "g_per_cm3": 4.76}, "thermal_conductivity": {"method": "Calculated by the harmonic theory of Allen and Feldman, in r²SCAN+rVV10 without spin, by our plane-wave PAW DFT code. That relaxed each cell's atoms again at its volume, to 0.003 eV/Å, and found its force constants by perturbation theory, at 300 eV and Γ. They were interpolated to 4×4×4 wavevectors, with the long-ranged forces of the Born charges. Those forces are left out in cells 3, 4 and 5, where the filled and empty levels at that k-point, which may be a defect's, lie within 0.5 eV, and the levels there are smeared by 0.05 eV. A mode's diffusivity sums its couplings to the others by the heat flux, and we gave that sum's delta function a Gaussian's standard deviation of 0.36 to 0.37 meV, which is four spacings of the lower half of the modes. The modes have Bose–Einstein statistics, and the structure is frozen at every temperature. Anharmonicity, the long free paths of sound waves, any electrons' heat and a film's interfaces are left out.", "known_error": "It usually reads low, and it failed its check on changes. For about 35 chalcogenide glasses and films at room temperature, it gave a median of about 0.75 of the measured value, and 0.6 to 1.15 for eight in ten. Most bulk selenides read about 0.7, as did Ge₂Sb₂Te₅, the best-measured film, while one laboratory's films and two Te-rich glasses mostly read high. It followed the changes among bulk Ge–Ga–Se glasses, but among like tellurides it did worse than assuming none. Other temperatures are unchecked, and many such glasses soften or crystallise below 600 K.", "numerical_tests": "In tests on about ten chalcogenide cells, another k-point moved the value at 300 K by up to 4%, and the recommended 500 eV by about 1% at most. Leaving out the Born charges' forces lowered it by 2 to 6%. VASP's force constants, with our own sum, gave 7% more in one cell. Twice the atoms moved GeSe₂'s by −1 ± 3%.", "at_300_k_w_per_m_k": 0.138, "its_standard_error_over_the_cells": 0.002, "by_cell_at_300_k_w_per_m_k": {"1": 0.142, "2": 0.132, "3": 0.144, "4": 0.142, "5": 0.135, "6": 0.131}, "thermal_diffusivity_at_300_k_mm2_per_s": 0.112, "by_temperature_w_per_m_k": {"100 K": 0.128, "150 K": 0.134, "200 K": 0.136, "250 K": 0.137, "300 K": 0.138, "400 K": 0.138, "500 K": 0.139, "600 K": 0.139}}, "minimum_thermal_conductivity": {"method": "Cahill and Pohl's formula, for comparison, with the speeds of sound from Voigt's averages of VASP's r²SCAN+rVV10 elastic constants. For those a learned potential proposed how the ions follow a strain.", "known_error": "It reads high. For about 35 chalcogenides, the value at 300 K was a median 1.3 times the measured one, and 1.1 to 2.1 for eight in ten. Such cells' Young's moduli average about 14% under the measured ones, so the speeds are probably a little low.", "longitudinal_and_transverse_speeds_km_per_s": [2.44, 1.36], "at_300_k_w_per_m_k": 0.28, "at_high_temperature_w_per_m_k": 0.29}, "thermodynamics": {"method": "Our harmonic sums over the same r²SCAN+rVV10 modes of our DFT code, at constant volume.", "known_error": "They weren't checked against measurements. They leave out anharmonicity, expansion, the glass transition and the configurational entropy.", "heat_capacity_j_per_g_k": {"100 K": 0.193, "150 K": 0.226, "200 K": 0.243, "250 K": 0.253, "300 K": 0.259, "400 K": 0.265, "500 K": 0.268, "600 K": 0.27}, "vibrational_entropy_at_300_k_j_per_k_and_mole_of_atoms": 41.9, "zero_point_energy_mev_per_atom": 27.2}, "vibrations": {"method": "Our sums over the same harmonic r²SCAN+rVV10 modes and Allen–Feldman diffusivities of our DFT code, with the cells pooled. A participation ratio is 1 where all atoms share a mode's energy equally.", "known_error": "They weren't checked against measurements. In four cells of various glasses, VASP's wavenumbers agreed within about 5 cm⁻¹ (root mean square). So small a cell describes the lowest band poorly, and overstates a localised mode's participation ratio.", "columns": ["per cent of the modes", "their mean diffusivity in mm²/s", "per cent of the conductivity at 300 K", "their mean participation ratio at Γ", "per cent of the infrared intensity at Γ, by the Born charges of cells 1, 2 and 6"], "by_wavenumber_per_cm": {"0 to 50": [17.1, 0.298, 48.3, 0.38, 2.4], "50 to 100": [29.2, 0.147, 40.2, 0.4, 9.9], "100 to 150": [14.9, 0.053, 7.3, 0.22, 15.4], "150 to 200": [13.7, 0.019, 2.3, 0.12, 14.0], "200 to 250": [9.7, 0.015, 1.3, 0.08, 11.2], "250 to 300": [3.5, 0.004, 0.1, 0.04, 4.1], "300 to 350": [3.1, 0.006, 0.1, 0.03, 11.7], "350 to 400": [5.1, 0.007, 0.3, 0.03, 20.6], "400 to 450": [3.1, 0.005, 0.1, 0.04, 8.3], "450 to 500": [0.7, 0.001, 0.0, 0.02, 2.5]}}, "dielectric_response": {"method": "Perturbation theory in r²SCAN+rVV10 by our DFT code, on one shifted k-point, with the ions' part from the harmonic modes at Γ. One soft mode can dominate that part in a cell, so these are medians over cells 1, 2 and 6.", "known_error": "These weren't checked against measurements, and defect levels in a quenched cell's gap can inflate them. In 99 chalcogenide cells the electronic constant was a median 6% above that of a method in VASP, and the static one 9%. In cells 1, 2 and 6, the program warned that the k-points may be too few for this response.", "electronic_dielectric_constant": 11.4, "static_dielectric_constant": 18.3, "mean_born_charges_e": {"Ge": 1.95, "Se": -1.65, "Si": 2.09, "Te": -1.36}}, "run_times": ["r²SCAN+rVV10 relaxation, perturbation theory with a field and Allen–Feldman sums in our DFT code, 3 runs (100 atoms): 878 to 1,180 s each on 16 vCPUs (AMD EPYC).", "r²SCAN+rVV10 relaxation, perturbation theory and Allen–Feldman sums in our DFT code, 3 runs (100 atoms): 890 to 1,142 s each on 16 vCPUs (AMD EPYC)."]}